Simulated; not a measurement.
{"formula": "Pd12Cu6Ga", "space_group": "R-3", "property": "relaxed structure and formation energy", "method": {"name": "r²SCAN", "program": "dft", "known_error": "On alloys and other crystals with few anions or none in our tests, it missed measured formation enthalpies by 0.05 eV per atom and volumes by 1.5% on average. Its competing phases and elements may have used any of our builds. Put on one zero, their energies agreed within 0.13 meV per atom in nine of ten, but about one magnetic run in fifty ended in another state."}, "notes": ["A learned potential took the relaxation's first steps, and DFT finished it. No distortion of lower symmetry was looked for, except any that an order of spins or orbitals brings, so the crystal may be unstable against one.", "The hull is built from a list of measured and predicted phases of these elements, in the same method. Most of those were relaxed by a learned potential and then loosely by DFT, which in a few left the potential's cell as it was.", "In our tests the cohesive energies of 22 transition metals missed by 0.4 eV per atom on average, and a compound carries its elements' errors in proportion.", "The states at the Fermi level are averaged over about 0.1 eV.", "A label such as Pd1 counts that element's sites, in the structure's order.", "The formation energy is relative to fcc Pd (ferromagnetic in r²SCAN, unlike the real metal; the moments lower that metal by about 10 meV per Pd atom), fcc Cu and α-Ga.", "Our list of phases has no other structure of this formula, so none was compared."], "structure": {"cell": {"a": 11.741, "c": 6.624}, "sites": [["Pd", "18f", 0.0149, 0.1415, 0.666], ["Pd", "18f", 0.0682, 0.5605, 0.6708], ["Cu", "18f", 0.0347, 0.2813, 0.3318], ["Ga", "3a", 0, 0, 0]], "relaxed_in": "r²SCAN", "before_relaxation": {"source": "a calculated one from the Alexandria database", "space_group": "R-3", "cell": {"a": 11.877, "c": 6.718}, "sites": [["Pd", "18f", 0.0147, 0.1413, 0.6661], ["Pd", "18f", 0.0683, 0.5606, 0.6702], ["Cu", "18f", 0.0345, 0.281, 0.3323], ["Ga", "3a", 0, 0, 0]]}}, "values": {"formation_energy_eV_per_atom": -0.16, "energy_above_hull_meV_per_atom": 33, "cohesive_energy_eV_per_atom": 4.13, "band_gap_eV": 0.0, "states_at_fermi_level_per_eV_per_atom": 0.65, "unenhanced_sommerfeld_coefficient_mJ_per_K2_per_mol_of_atoms": 1.53, "density_g_per_cm3": 10.89, "volume_Å3_per_atom": 13.87, "magnetic_order": "none", "dimensions_of_bonding": 3, "is_polar": false, "nearest_neighbours_Å": {"Pd–Cu": 2.65, "Pd–Pd": 2.67, "Pd–Ga": 2.71}, "neighbours": {"Pd1": "4 Cu at 2.65 to 2.73 Å, 7 Pd (2 at 2.67, 2 at 2.71 and 3 at 2.74 Å) and 1 Ga at 2.72 Å [cuboctahedron]", "Pd2": "6 Pd at 2.67 to 2.74 Å, 5 Cu (2 at 2.67, 2 at 2.68 and 1 at 2.72 Å) and 1 Ga at 2.71 Å [cuboctahedron]", "Cu": "9 Pd at 2.65 to 2.73 Å and 3 Cu (2 at 2.69 and 1 at 2.70 Å) [cuboctahedron]", "Ga": "12 Pd (6 at 2.71 and 6 at 2.72 Å) [cuboctahedron]"}, "shortest_distances_of_other_pairs_Å": {"Cu–Ga": 3.82}, "lowest_mixture_of_other_formulas": [{"formula": "Pd6Cu5Ga", "space_group": "Cmmm", "share_of_atoms": 0.632, "formation_energy_eV_per_atom": -0.286, "structure_is_from": "OQMD"}, {"formula": "Pd", "share_of_atoms": 0.263}, {"formula": "PdCu", "space_group": "Pm-3m", "share_of_atoms": 0.105, "formation_energy_eV_per_atom": -0.124, "structure_is_from": "the Materials Project"}], "energy_above_that_mixture_meV_per_atom": 33}, "notes_on_the_results": {"notes": ["The relaxed crystal is itself among the listed phases, one from Alexandria.", "No lower state came from starting with parallel or opposed spins."]}, "run_times": {"relaxation_and_ground_state": ["The learned potential PET-MAD, first guess at the structure, which DFT may not use (19 atoms): 16 s on 4 vCPUs (AMD EPYC).", "r²SCAN single point, 9 runs (19 atoms): from 21 s (135 k-points, light settings) to 2.8 min (135 k-points, spin-polarised, light settings) on 4 vCPUs, summing to 7.7 min.", "r²SCAN single point, 2 runs (spin-polarised, light settings): 8 s (19 atoms, 135 k-points) and 17 s (38 atoms, 80 k-points) on 16 vCPUs (AMD EPYC).", "r²SCAN single point (38 atoms, 80 k-points, spin-polarised, light settings): 4 s on one H100 GPU.", "r²SCAN relaxation (19 atoms, 175 k-points, 4 steps): 4 s on one H100 GPU.", "r²SCAN single point with band energies (19 atoms, 200 k-points, bands at 154 k-points): 1.7 min on 4 vCPUs (Intel Xeon Platinum 8488C).", "Together these used 45 vCPU-minutes and 8 s of an H100."]}}